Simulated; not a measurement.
{"title": "Next cycle's ligand exchange, on α-cristobalite SiO₂(101) with 4.9 single silanols per nm²: first SnCl₄ binds at O–H and loses Cl as HCl; then H₂O replaces the grafted group's Cl with OH, releasing HCl (three times); and in this step SiH(NMe₂)₃ binds at the grafted group's O–H and loses NMe₂ as HNMe₂", "sort": "next cycle's ligand exchange", "process": "Steps of this sort occur in a precursor's half-cycle of atomic layer deposition. These molecules and this surface are one of many combinations that were calculated for comparison, and need not be a working process.", "equation": "Sn–O–H* + SiH(NMe₂)₃ → Sn–O–SiH(NMe₂)₂* + HNMe₂", "notation": "A star marks what is bound to the surface. The atoms before a grafted atom count the surface's hydrogens that its ligands have taken, and it may be bonded to more. NMe₂ is dimethylamido.", "surface": "α-cristobalite SiO₂(101) with 4.9 single silanols per nm², carrying the product of O–H* + SnCl₄ → O–SnCl₃* + HCl, and then of O–SnCl₃* + H₂O → O–SnCl₂(OH)* + HCl, and then of O–SnCl₂(OH)* + H₂O → O–SnCl(OH)₂* + HCl, and then of O–SnCl(OH)₂* + H₂O → O–Sn(OH)₃* + HCl. Its Sn atom is bonded to one O and one OH of the face's own", "molecules": ["SnCl₄, tin tetrachloride", "H₂O, water", "SiH(NMe₂)₃, tris(dimethylamino)silane (3DMAS)", "HNMe₂, dimethylamine"], "series": [{"series": "on α-cristobalite SiO₂(101) with 4.9 single silanols per nm²: first SnCl₄ binds at O–H and loses Cl as HCl; then H₂O replaces the grafted group's Cl with OH, releasing HCl (three times); and in this step a precursor of Si binds at the grafted group's O–H and loses NMe₂ as HNMe₂", "what_changes": "the rest of the precursor", "here": "SiH(NMe₂)₃"}, {"series": "on α-cristobalite SiO₂(101) with 4.9 single silanols per nm², at a grafted M–OH: SiH(NMe₂)₃ binds at O–H and loses NMe₂ as HNMe₂", "what_changes": "the hydroxide or amide that is grafted beneath", "here": "Sn(OH)₃"}], "method": {"slab": "The slab was cut from the bulk crystal, with two sheets of tetrahedra. Its lowest layers are held at the bulk's places, and their cut bonds are capped with H. Its top was annealed with the learned potential PET-MAD-S 1.6, and r²SCAN+rVV10 then chose among several forms. The cell has r²SCAN+rVV10's own lattice constants. For this record DFT relaxed all but the 40 held atoms of the slab's 118 (SnSi₃₂H₁₈O₆₇), in a periodic cell of 12.86 by 12.86 Å at 99° (1.63 nm²) that is 27.5 Å high. Any DFT that went into making the slab beforehand, as for its lattice constants, was done in our DFT code, another plane-wave PAW code.", "dft": "Plane-wave PAW DFT in VASP 6.6.1, with a cutoff of 500 eV, the Γ point alone, Gaussian smearing of 0.01 eV and a dipole correction. Each gas is one molecule in a box, at the same cutoff. The PAW datasets are VASP's C_GW_new, H_GW, N_GW_new, O_GW_new, Si and Sn_d, whose projectors are applied in real space on slabs. Structures were converged on r²SCAN+rVV10's own forces, to 0.03 eV/Å unless a doubt says otherwise, by our optimiser, in which a learned potential only chooses the next point. Each energy is then a single point from a fresh start, with its total moment held at a whole number. Where a closed shell on a slab had orbitals that polarise easily, or a narrow gap, a start with opposed moments was tried too, and a triplet if that won, if the gap was narrow or, in r²SCAN+rVV10, if one atom had filled and empty levels close together. A molecule with a small gap was tried at other total moments. Other methods began from r²SCAN+rVV10's moments, and on a slab kept an open shell's total. The lowest state is given, and that search can miss a lower one. The values in HSE06-D3(BJ), rev-vdW-DF2 and RPBE are such single points on r²SCAN+rVV10's structures, and not those methods' own minima or saddles. RPBE has no dispersion term, so can put a state that dispersion binds, as it does a large adsorbed molecule, far too high. Short launches in RPBE start each run, seed its spins, and print the charges of r²SCAN+rVV10's orbitals, which they then hold still. Their energies and forces, of which VASP can warn, aren't used.", "search": "Paths were searched with the potential PET-MAD (PET-MAD-S 1.6, learned from r²SCAN without spin), with D3(BJ) added. From 12 choices of reacting atoms it relaxed 224 poses with the bonds half made, tried to climb from 33 of them to saddles, and drove the bonds from 20 other starts, and found 33 paths, repeats included. The choices were of these sorts: at an OH bonded to one Sn, with that group's own hydrogen; at an OH bonded to one Sn, whose proton is passed on by an OH bonded to one Si and one Sn; at an OH bonded to one Sn, whose proton is passed on by an OH bonded to one Sn; at an OH bonded to one Sn, whose proton is passed on by an OH bonded to one Si. A second learned potential made 188 further searches for saddles and relaxed 200 poses of the adsorbed gas. 5 of the lowest paths were then tried in DFT. The record gives one that runs downhill from the gas if there is one, and otherwise the lowest, preferring those without side reactions. Each saddle has a negative curvature in DFT, and was followed down on both sides. A lower path, or another reaction altogether, may exist. Any barrier between the gas and the path's start wasn't searched for in DFT.", "clusters": "A value “on a cluster” is the slab's in HSE06-D3(BJ), plus the named method's less HSE06-D3(BJ)'s on C6H31N3O6Si3Sn, which is cut from each structure around the reacting atoms, with H on its 7 cut bonds. A gas is its own cluster. Those runs are PySCF's, all-electron and scalar-relativistic (X2C), with density fitting and no counterpoise correction. The functionals are in x2c-TZVPPall with added diffuse functions, and the VV10 and rVV10 terms are evaluated on densities that were converged without them. Whatever the cluster leaves out, such as most of a molecule's binding by dispersion, stays the hybrid's. As a test of the cut, the change from r²SCAN+rVV10 to HSE06-D3(BJ) in the barrier differs by 0.03 eV between cluster and slab, or 5% of that value. In six other cases, ωB97M-V's values on a cluster lay a mean 0.07 eV (6%) from its values on the whole slab in our DFT code, mostly binding more, and 0.19 eV (25%) for one adsorption.", "zero_point_terms": "They are harmonic, from the vibrations of 19 atoms at and around the reacting bonds, with all the others held. Each is for r²SCAN+rVV10's own states, and needn't suit a method whose value is between others. None is given for a value whose free molecule isn't wholly among those atoms. DFT's are from central differences of 0.03 Å, which soften the turning of an X–H, so that a free H₂'s or HF's reads up to about 200i cm⁻¹. "}, "known_errors": ["This sort of step missed our check against measurements. Against 4 measured apparent activation energies, of silanes with silica's OH and of water with Al–CH₃, with zero-point terms added, r²SCAN+rVV10 was off by 0.27 eV on average (31% of their mean size), and too low in 2. On the same structures the error was 0.26 eV (30%) in HSE06-D3(BJ), 0.28 eV (33%) in rev-vdW-DF2, 0.48 eV (56%) in RPBE. Of 5 differences over 0.3 eV between those cases, r²SCAN+rVV10 had the right sign in 3, and was off by 0.45 eV (55%) on average. One reference was measured in supercritical CO₂, and one is our slope through two measured rates. No barrier of a metal precursor, or on a nitride, was checked. As a rough test of energies, one molecule's ligand exchanges in r²SCAN+rVV10 released this share of a whole cycle's measured heat, which includes the film's condensation: 72% for Al₂O₃. These checks, and any counts of repeated searches, are from calculations in our DFT code, another code. On our DFT code's structures for 81 cases, VASP's barriers and energies differed from that code's by a mean 0.016 eV in r²SCAN+rVV10 (1.4% of their mean size), by 0.009 eV or less in HSE06-D3(BJ) and RPBE (under 1%), and by 0.031 eV in rev-vdW-DF2 (3%). In the 38 quickest of 64 cases that were repeated whole, r²SCAN+rVV10's values differed by a median 0.013 eV (1%). But three of those searches ended with another path or site, and had values up to fourfold, or 1.5 eV, apart.", "In 97 random steps of this kind, searched with one potential, a second search with twice the tries found a path more than 0.1 eV lower, or one with no barrier, in 16, where barriers averaged 0.9 eV. Three slower ones hadn't ended, and neither search can find a mechanism that wasn't among its routes.", "In our DFT code, a finer k-mesh moved barriers and reaction energies by under 0.01 eV on average (under 1%), and by 0.17 eV at most.", "Energies are electronic ones, extrapolated to no smearing, with no zero-point, thermal or entropy terms and no spin–orbit coupling. They hold for this slab and coverage, and the slab's size wasn't varied for this case."], "doubts": ["Some of these results are doubtful; see the notes after them."], "reacting_bonds": {"site_and_mechanism": "at an OH bonded to one Sn, whose proton is passed on by an OH bonded to one Si", "bonds_to_form": ["H115–N131", "Si119–O114", "H116–O104"], "bonds_to_break": ["O104–H115", "O114–H116"], "bonds_free_to_break_or_stay": ["Si119–N131"]}, "outcome": "One saddle was found on the path. The path's largest rise is from the path's end to the products apart.", "values": [{"quantity": "barrier", "definition": "The energy of the saddle less that of the adsorbed complex. The path itself starts 0.05 eV above the latter, and no barrier between those two was calculated.", "eV": {"r²SCAN+rVV10": 0.56, "HSE06-D3(BJ)": 0.54, "rev-vdW-DF2": 0.53, "RPBE": 0.79, "ωB97M-V on a cluster": 0.49}, "agreement": "The slab's 3 methods with dispersion span 0.03 eV, or 5% of r²SCAN+rVV10's value.", "zero_point_term_to_add_eV": {"r²SCAN+rVV10": -0.03}}, {"quantity": "saddle's energy from the gas", "definition": "The energy of the saddle less that of the reactants apart. It's negative where the saddle lies below the gas's level.", "eV": {"r²SCAN+rVV10": -0.64, "HSE06-D3(BJ)": -0.48, "rev-vdW-DF2": -0.51, "RPBE": 1.11, "ωB97M-V on a cluster": -0.63}, "agreement": "The slab's 3 methods with dispersion agree on the sign, and span 0.16 eV, or 25% of r²SCAN+rVV10's value. RPBE, without dispersion, has the opposite sign to r²SCAN+rVV10."}, {"quantity": "reverse barrier", "definition": "The energy of the saddle less that of the path's end.", "eV": {"r²SCAN+rVV10": 1.46, "HSE06-D3(BJ)": 1.47, "rev-vdW-DF2": 1.45, "RPBE": 1.57, "ωB97M-V on a cluster": 1.44}, "agreement": "The slab's 3 methods with dispersion span 0.02 eV, or 1% of r²SCAN+rVV10's value.", "zero_point_term_to_add_eV": {"r²SCAN+rVV10": -0.08}}, {"quantity": "largest rise", "definition": "Each method's own largest rise from one state to a later one, between the reactants and the products, among the states that it calculated. In r²SCAN+rVV10 it's from the path's end to the products apart.", "eV": {"r²SCAN+rVV10": 0.74, "HSE06-D3(BJ)": 0.68, "rev-vdW-DF2": 0.7, "RPBE": 1.11, "ωB97M-V on a cluster": 0.73}, "agreement": "The slab's 3 methods with dispersion span 0.06 eV, or 8% of r²SCAN+rVV10's value.", "zero_point_term_to_add_eV": {"r²SCAN+rVV10": -0.11}}, {"quantity": "adsorption energy", "definition": "The energy of the adsorbed complex less that of the reactants apart. It's negative where the gas binds. The value includes a change of the surface's own, in which O103–Sn110 parted. Only places near the reacting sites were searched.", "eV": {"r²SCAN+rVV10": -1.2, "HSE06-D3(BJ)": -1.02, "rev-vdW-DF2": -1.03, "RPBE": 0.32, "ωB97M-V on a cluster": -1.12}, "agreement": "The slab's 3 methods with dispersion agree on the sign, and span 0.18 eV, or 15% of r²SCAN+rVV10's value. RPBE, without dispersion, has the opposite sign to r²SCAN+rVV10."}, {"quantity": "reaction energy", "definition": "The energy of the products apart less that of the reactants apart. It's negative where the step releases energy. The surface after was relaxed from this path's end, and may not be in its lowest form.", "eV": {"r²SCAN+rVV10": -1.37, "HSE06-D3(BJ)": -1.27, "rev-vdW-DF2": -1.25, "RPBE": -0.69, "ωB97M-V on a cluster": -1.35}, "agreement": "The slab's 3 methods with dispersion agree on the sign, and span 0.12 eV, or 9% of r²SCAN+rVV10's value. RPBE, without dispersion, has the same sign as r²SCAN+rVV10."}, {"quantity": "reaction energy to the lowest product found", "definition": "The same equation's energy, to the lowest product of a separate search over sites and conformers, which a learned potential proposed and DFT relaxed. No path to that product was calculated. This case's series take this value. Its route or site, before it relaxed: at an OH on Sn, with the proton of a neighbour, an OH bonded to one Si and one Sn, with the protons on and beside the graft free to move. In it O103 is bonded to Si81 and Sn110; O104 is bonded to H115 and Si82; O111 is bonded to H113, Si119 and Sn110; H113 is bonded to O111; O114 is bonded to H116 and Sn110; H115 is bonded to O104; H116 is bonded to O114; O117 is bonded to H118 and Sn110; H118 is bonded to O117; Si119 is bonded to H120, N140, O111 and N131. It's the lower of the two in r²SCAN+rVV10, but in RPBE the product of the plain reaction energy lies lower.", "eV": {"r²SCAN+rVV10": -1.48, "HSE06-D3(BJ)": -1.44, "rev-vdW-DF2": -1.37, "RPBE": -0.61}, "agreement": "The slab's 3 methods with dispersion agree on the sign, and span 0.11 eV, or 7% of r²SCAN+rVV10's value. RPBE, without dispersion, has the same sign as r²SCAN+rVV10."}, {"quantity": "reaction energy before anything leaves", "definition": "The energy of the path's end less that of the reactants apart.", "eV": {"r²SCAN+rVV10": -2.11, "HSE06-D3(BJ)": -1.95, "rev-vdW-DF2": -1.96, "RPBE": -0.47, "ωB97M-V on a cluster": -2.07}, "agreement": "The slab's 3 methods with dispersion agree on the sign, and span 0.16 eV, or 8% of r²SCAN+rVV10's value. RPBE, without dispersion, has the same sign as r²SCAN+rVV10."}, {"quantity": "desorption energy of what leaves", "definition": "The energy of the products apart less that of the path's end. It includes the surface's relaxation afterwards, and no barrier to it was searched for.", "eV": {"r²SCAN+rVV10": 0.74, "HSE06-D3(BJ)": 0.68, "rev-vdW-DF2": 0.7, "RPBE": -0.22, "ωB97M-V on a cluster": 0.73}, "agreement": "The slab's 3 methods with dispersion agree on the sign, and span 0.06 eV, or 8% of r²SCAN+rVV10's value. RPBE, without dispersion, has the opposite sign to r²SCAN+rVV10.", "zero_point_term_to_add_eV": {"r²SCAN+rVV10": -0.11}}], "rate_constants": {"about": "log₁₀ of rates in s⁻¹ over one saddle at one site, by harmonic transition-state theory. Each takes its method's energies, and r²SCAN+rVV10's quantum vibrations of the atoms that the zero-point terms cover, with those under 50 cm⁻¹ raised to that. The spread is that of the methods with dispersion. It isn't the whole error, since tunnelling, other paths, anharmonic motion and the other atoms' entropy are left out. None is given where a barrier is too low for the theory, or from a molecule that the method binds by under 3kT. They haven't been checked against measurements, and aren't rates of growth or etching.", "tables": [{"of": "From the adsorbed complex over the saddle. The molecule can desorb instead, so this doesn't rank gases by how readily they react. Another stretch of the step rises by more than this barrier, so the whole step can be slower.", "rates": [{"celsius": 100, "log10_per_second": {"r²SCAN+rVV10": 5.6, "HSE06-D3(BJ)": 5.8, "rev-vdW-DF2": 6.0, "RPBE": null, "ωB97M-V on a cluster": 6.5}, "spread_in_decades": 0.9}, {"celsius": 200, "log10_per_second": {"r²SCAN+rVV10": 7.2, "HSE06-D3(BJ)": 7.3, "rev-vdW-DF2": 7.5, "RPBE": null, "ωB97M-V on a cluster": 7.9}, "spread_in_decades": 0.7}, {"celsius": 300, "log10_per_second": {"r²SCAN+rVV10": 8.2, "HSE06-D3(BJ)": 8.3, "rev-vdW-DF2": 8.4, "RPBE": null, "ωB97M-V on a cluster": 8.8}, "spread_in_decades": 0.6}, {"celsius": 400, "log10_per_second": {"r²SCAN+rVV10": 8.9, "HSE06-D3(BJ)": 9.0, "rev-vdW-DF2": 9.1, "RPBE": null, "ωB97M-V on a cluster": 9.4}, "spread_in_decades": 0.5}]}, {"of": "Backwards from the path's end over the saddle. The molecule can desorb instead, so this doesn't rank gases by how readily they react.", "rates": [{"celsius": 100, "log10_per_second": {"r²SCAN+rVV10": -5.9, "HSE06-D3(BJ)": -6.0, "rev-vdW-DF2": -5.7, "RPBE": null, "ωB97M-V on a cluster": -5.7}, "spread_in_decades": 0.3}, {"celsius": 200, "log10_per_second": {"r²SCAN+rVV10": -1.9, "HSE06-D3(BJ)": -2.0, "rev-vdW-DF2": -1.7, "RPBE": null, "ωB97M-V on a cluster": -1.7}, "spread_in_decades": 0.3}, {"celsius": 300, "log10_per_second": {"r²SCAN+rVV10": 0.7, "HSE06-D3(BJ)": 0.7, "rev-vdW-DF2": 0.9, "RPBE": null, "ωB97M-V on a cluster": 0.9}, "spread_in_decades": 0.2}, {"celsius": 400, "log10_per_second": {"r²SCAN+rVV10": 2.6, "HSE06-D3(BJ)": 2.5, "rev-vdW-DF2": 2.7, "RPBE": null, "ωB97M-V on a cluster": 2.7}, "spread_in_decades": 0.2}]}]}, "notes": ["O104–H115 and O114–H116 parted between intermediate 1 and the path's end, along a rough scan that rose by 0.01 eV at most and stayed below the highest saddle.", "Where two minima follow each other on the path, the saddle between them wasn't located. They can differ in conformation or in bonding.", "In the search for the lowest product the protons around the graft could move. So its bridging O usually keeps an H, with a neighbouring group having lost one instead, and the graft can gain a further bond to the surface. The equation shows neither.", "HSE06-D3(BJ)'s exact exchange is on VASP's coarser grid (PRECFOCK = Fast). "], "states": {"about": "All of these are r²SCAN+rVV10's, unless a key names another method. An atom's number is its place in the cell, and a bonded neighbour is any atom within about 1.3 times the sum of the covalent radii, which at a saddle can be a mere contact. Energies count from the surface before the step, with any arriving gas far away. An imaginary wavenumber is from DFT's curvature along a direction that the optimiser's model gave, so its size is roughly a lower limit. Stiff vibrations are the harmonic ones above 1300 cm⁻¹, of the atoms around the reacting bonds alone. A slab's gap and edges are those of the whole thin slab at its k-points, surface states and underside included, so they aren't the material's own. Where a molecule has no bound empty level, its LUMO is a state of its box. The dipole is the whole cell's, and is positive where its positive end is on top. Bader's charges are from VASP's smooth valence density, in basins that critic2 found, and in tests lay up to 0.23 e from those of our DFT code (about 6% of Si's, and 10% of H's). ", "in_order": [{"state": "the surface before the step", "is": "a minimum", "lengths_Å": {"H116–O104": 3.17, "O104–H115": 0.98, "O114–H116": 0.96}, "stiff_vibrations_per_cm": [3363, 3797], "bonded_neighbours_Å": {"O104": "H115 0.98, Si82 1.62", "O114": "H116 0.96, Sn110 1.98", "H115": "O104 0.98", "H116": "O114 0.96"}, "bader_charges_e": {"O104": -1.52, "O114": -1.26, "H115": 0.71, "H116": 0.66}, "gap_eV": {"r²SCAN+rVV10": 4.95, "HSE06-D3(BJ)": 6.18}, "band_edges_from_the_vacuum_eV": {"r²SCAN+rVV10": {"highest_filled": -7.86, "lowest_empty": -2.91}, "HSE06-D3(BJ)": {"highest_filled": -8.82, "lowest_empty": -2.64}}, "dipole_e_Å": 0.1}, {"state": "the arriving gas", "is": "a molecule of SiC₆H₁₉N₃", "lengths_Å": {"Si119–N131": 1.72}, "bonded_neighbours_Å": {"Si119": "H120 1.49, N122 1.71, N140 1.72, N131 1.72", "N131": "C132 1.45, C130 1.45, Si119 1.72"}, "bader_charges_e": {"Si119": 2.98, "N131": -1.56}, "homo_lumo_gap_eV": {"r²SCAN+rVV10": 4.68, "HSE06-D3(BJ)": 5.06}}, {"state": "the adsorbed complex", "is": "a minimum off the path, the lowest that was found with the gas whole, which may lie at another site", "energy_eV": -1.2, "lengths_Å": {"Si119–N131": 1.75, "N140–Sn110": 2.43, "N131–Sn110": 2.47}, "bonded_neighbours_Å": {"Sn110": "O98 1.96, O117 1.99, O114 2.00, O111 2.07, N140 2.43, N131 2.47", "Si119": "H120 1.48, N122 1.70, N131 1.75, N140 1.78", "N131": "C132 1.48, C130 1.48, Si119 1.75, Sn110 2.47", "N140": "C139 1.48, C141 1.48, Si119 1.78, Sn110 2.43"}, "bader_charges_e": {"Sn110": 2.45, "Si119": 2.94, "N131": -1.53, "N140": -1.52, "sum over the atoms from the gas": 0.3}, "gap_eV": {"r²SCAN+rVV10": 4.8, "HSE06-D3(BJ)": 5.73}, "dipole_e_Å": 1.49, "other_bonds_since_the_reactants": "Sn110–N131 and Sn110–N140 formed, and O103–Sn110 parted"}, {"state": "the path's start", "is": "a minimum", "energy_eV": -1.15, "lengths_Å": {"H115–N131": 3.9, "Si119–O114": 2.82, "H116–O104": 2.79, "O104–H115": 1.0, "O114–H116": 0.97, "Si119–N131": 1.7}, "other_bonds_since_the_reactants": "Sn110–N122 formed"}, {"state": "the saddle", "is": "a saddle", "energy_eV": -0.64, "lengths_Å": {"H115–N131": 1.88, "Si119–O114": 1.94, "H116–O104": 2.45, "O104–H115": 0.99, "O114–H116": 0.96, "Si119–N131": 1.77}, "angles_deg": {"O104–H115–N131": 169, "Si119–N131–H115": 102, "H116–O114–Si119": 117, "N131–Si119–O114": 85, "H115–O104–H116": 63, "O114–H116–O104": 97}, "bonded_neighbours_Å": {"O104": "H115 0.99, Si82 1.61", "O114": "H116 0.96, Si119 1.94, Sn110 2.02", "H115": "O104 0.99", "H116": "O114 0.96", "Si119": "H120 1.49, N140 1.76, N131 1.77, N122 1.93, O114 1.94", "N131": "C132 1.46, C130 1.46, Si119 1.77"}, "bader_charges_e": {"O104": -1.51, "O114": -1.39, "H115": 0.68, "H116": 0.67, "Si119": 2.98, "N131": -1.52}, "gap_eV": {"r²SCAN+rVV10": 3.06, "HSE06-D3(BJ)": 3.95}, "dipole_e_Å": 0.48, "other_bonds_since_the_reactants": "Sn110–N122 formed"}, {"state": "intermediate 1", "is": "a minimum", "energy_eV": -0.82, "lengths_Å": {"H115–N131": 1.55, "Si119–O114": 1.88, "H116–O104": 1.7, "O104–H115": 1.06, "O114–H116": 0.98, "Si119–N131": 1.82}, "other_bonds_since_the_reactants": "Sn110–N122 formed"}, {"state": "the path's end", "is": "a minimum", "energy_eV": -2.11, "lengths_Å": {"H115–N131": 1.02, "Si119–O114": 1.65, "H116–O104": 1.0, "O104–H115": 2.83, "O114–H116": 1.61, "Si119–N131": 2.13}, "bonded_neighbours_Å": {"O104": "H116 1.00, Si82 1.61", "O114": "Si119 1.65, Sn110 2.06", "H115": "N131 1.02", "H116": "O104 1.00", "Si119": "H120 1.48, O114 1.65, N140 1.71, N122 2.01, N131 2.13", "N131": "H115 1.02, C132 1.47, C130 1.48, Si119 2.13"}, "bader_charges_e": {"O104": -1.53, "O114": -1.46, "H115": 0.47, "H116": 0.71, "Si119": 2.98, "N131": -1.28}, "gap_eV": {"r²SCAN+rVV10": 3.7, "HSE06-D3(BJ)": 4.63}, "dipole_e_Å": 0.58, "other_bonds_since_the_reactants": "Sn110–N122 formed"}, {"state": "the surface after the step", "is": "a minimum", "lengths_Å": {"Si119–O114": 1.62, "H116–O104": 0.99, "O114–H116": 1.72}, "stiff_vibrations_per_cm": [2251, 3299], "bonded_neighbours_Å": {"O104": "H116 0.99, Si82 1.61", "O114": "Si119 1.62, Sn110 2.05", "H116": "O104 0.99", "Si119": "H120 1.48, O114 1.62, N140 1.69, N122 1.83"}, "bader_charges_e": {"O104": -1.5, "O114": -1.46, "H116": 0.69, "Si119": 2.97}, "gap_eV": {"r²SCAN+rVV10": 4.02, "HSE06-D3(BJ)": 4.94}, "band_edges_from_the_vacuum_eV": {"r²SCAN+rVV10": {"highest_filled": -5.55, "lowest_empty": -1.53}, "HSE06-D3(BJ)": {"highest_filled": -6.24, "lowest_empty": -1.3}}, "dipole_e_Å": 0.75, "other_bonds_since_the_reactants": "Sn110–N122 formed"}, {"state": "the leaving gas", "is": "a molecule of C₂H₇N", "lengths_Å": {"H115–N131": 1.01}, "bonded_neighbours_Å": {"H115": "N131 1.01", "N131": "H115 1.01, C130 1.45, C132 1.45"}, "bader_charges_e": {"H115": 0.4, "N131": -1.14}, "homo_lumo_gap_eV": {"r²SCAN+rVV10": 5.13, "HSE06-D3(BJ)": 5.61}}]}, "structures": {"about": "Positions in Å of the reacting groups and the atoms that hold them, with the vacuum along +z. The slab is periodic in its plane, so two bonded atoms may be printed a cell apart. The minima and saddles are r²SCAN+rVV10's.", "the path's start": "Si82 3.31 2.79 12.81; O104 2.90 2.16 14.24; Sn110 4.84 -1.30 15.43; O114 4.92 0.69 15.09; H115 3.56 1.56 14.67; H116 5.37 0.86 14.25; Si119 7.09 0.87 16.89; H120 7.45 1.02 15.46; C121 7.68 -1.74 16.77; N122 6.49 -0.87 17.00; C123 5.96 -1.23 18.34; H124 8.35 -1.67 17.63; H125 8.23 -1.41 15.88; H126 7.36 -2.77 16.62; H127 5.07 -0.65 18.58; H128 6.73 -1.05 19.10; H129 5.70 -2.29 18.35; C130 4.56 1.84 17.74; N131 6.01 1.91 17.69; C132 6.47 3.26 17.99; H133 4.19 0.84 17.51; H134 4.10 2.53 17.02; H135 4.21 2.11 18.74; H136 6.03 3.99 17.30; H137 7.55 3.33 17.93; H138 6.16 3.55 19.01; C139 8.78 1.12 19.10; N140 8.60 1.01 17.67; C141 9.86 0.92 16.95; H142 7.81 1.25 19.59; H143 9.41 1.98 19.36; H144 9.26 0.22 19.52; H145 10.43 0.03 17.25; H146 9.69 0.85 15.87; H147 10.49 1.80 17.13", "the saddle": "Si82 3.36 2.89 12.83; O104 3.00 2.40 14.32; Sn110 4.80 -1.52 15.51; O114 4.76 0.46 15.10; H115 3.69 2.39 15.03; H116 4.75 0.69 14.17; Si119 6.06 1.38 16.21; H120 6.81 1.52 14.94; C121 7.50 -0.87 17.03; N122 6.10 -0.40 16.96; C123 5.54 -0.50 18.33; H124 8.03 -0.34 17.82; H125 8.01 -0.69 16.09; H126 7.51 -1.95 17.24; H127 4.49 -0.21 18.35; H128 6.12 0.12 19.02; H129 5.60 -1.54 18.67; C130 3.49 2.01 17.29; N131 4.71 2.45 16.61; C132 4.97 3.87 16.87; H133 3.23 0.99 16.99; H134 2.65 2.66 17.02; H135 3.59 2.05 18.38; H136 4.15 4.46 16.44; H137 5.90 4.17 16.40; H138 5.02 4.10 17.94; C139 7.23 2.49 18.55; N140 7.35 2.11 17.16; C141 8.70 2.26 16.67; H142 6.20 2.41 18.90; H143 7.55 3.53 18.70; H144 7.86 1.87 19.21; H145 9.41 1.61 17.20; H146 8.74 2.01 15.60; H147 9.05 3.29 16.78", "the path's end": "Si82 3.31 2.76 12.75; O104 2.95 2.07 14.17; Sn110 4.70 -1.37 15.46; O114 4.75 0.69 15.46; H115 5.54 2.96 14.85; H116 3.61 1.49 14.63; Si119 5.67 1.18 16.73; H120 7.13 1.42 16.79; C121 7.42 -1.14 17.04; N122 6.00 -0.76 17.12; C123 5.47 -1.25 18.41; H124 7.94 -0.82 17.95; H125 7.91 -0.66 16.19; H126 7.53 -2.23 16.95; H127 4.41 -1.05 18.49; H128 6.00 -0.76 19.24; H129 5.62 -2.33 18.49; C130 4.46 3.94 16.27; N131 5.62 3.12 15.86; C132 6.87 3.87 16.09; H133 3.54 3.38 16.09; H134 4.44 4.87 15.70; H135 4.55 4.16 17.33; H136 6.83 4.86 15.62; H137 7.72 3.32 15.68; H138 7.01 3.99 17.17; C139 3.40 1.51 18.32; N140 4.83 1.64 18.15; C141 5.51 2.16 19.31; H142 2.94 1.07 17.43; H143 2.92 2.48 18.51; H144 3.16 0.85 19.17; H145 5.33 1.53 20.20; H146 6.59 2.20 19.15; H147 5.17 3.18 19.57"}, "notes_on_the_results": {"doubts": ["In the adsorbed complex, from which the barrier counts, the gas is bonded to Sn110 and not to the reacting site. By the saddle that hold has given way to Sn110–N122, and the value includes that change.", "The prepared hydroxide is metastable. "]}, "run_times": ["search for the lowest product with the learned potential PET-MAD and D3(BJ), 5 runs (117 to 147 atoms): 303 to 899 s each on 16 vCPUs (AMD EPYC, Intel Xeon).", "first guesses at the step's saddles with the learned potential PET-MAD and D3(BJ), 5 runs (117 to 147 atoms): 368 to 671 s each on 16 vCPUs (AMD EPYC, Intel Xeon).", "relaxations with a learned potential, and not DFT, 6 runs (115 to 147 atoms): 22 to 46 s each on one shared H100.", "checks of the proposed structures with the learned potential PET-MAD and D3(BJ), 6 runs (117 to 147 atoms): 37 to 932 s each on 8 vCPUs (AMD EPYC, Intel Xeon).", "search for the step's paths with the learned potential PET-MAD and D3(BJ) (147 atoms): 6,628 s on 16 vCPUs (Intel Xeon).", "searches for saddles and their ends with a learned potential, and not DFT, 3 runs (147 atoms): 36 to 438 s each on one shared H100.", "relaxations with the learned potential PET-MAD and D3(BJ), 2 runs (137 atoms): 56 to 190 s each on 16 vCPUs (AMD EPYC, Intel Xeon).", "single points of a molecule or a capped cluster in HSE06-D3(BJ), ωB97M-V, r²SCAN+rVV10, in a triple-zeta basis, in PySCF, 3 runs (10 to 29 atoms): 28 to 279 s each on 8 vCPUs (AMD EPYC).", "single points of a molecule or a capped cluster in HSE06-D3(BJ), ωB97M-V, r²SCAN+rVV10, in a triple-zeta basis, in PySCF, 3 runs (50 atoms): 574 to 610 s each on 32 vCPUs (AMD EPYC, Intel Xeon).", "single points of a molecule or a capped cluster in HSE06-D3(BJ), ωB97M-V, r²SCAN+rVV10, in a triple-zeta basis, in PySCF (40 atoms): 396 s on 16 vCPUs (AMD EPYC)."]}